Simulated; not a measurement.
{"formula": "Ni3Se8", "space_group": "R-3", "property": "orbital make-up of the electronic states", "method": {"name": "r²SCAN, with Löwdin's projections of the states", "program": "our DFT code", "known_error": "In our tests on 61 crystals, our DFT code and VASP agreed within 0.05 eV on a centre and 1 point on a share nine times in ten, but another choice of orbitals often changes a share by 10 to 60% of itself, and typically moves a centre by 0.1 eV, or by 0.3 for an early metal's d and 0.7 for a metal's p."}, "notes": ["Our DFT code projects the states on free atoms' orbitals, made orthogonal by Löwdin's method, and our own script averages over energy, so counts and shares are approximate.", "A shell's centre is the mean energy of the middle 80% of its filled states, over all its element's atoms, and its marks are the means around their 10% and 90% points. Its count includes its share of the bonds, so a formally empty shell has one too.", "Energies are from the Fermi level, and states are counted down to −12 eV, or −17 for Se 4p. A shell may have gaps between its marks, so its centre is a mean and needn't be a level. Weight in a distant band can pull a mark far out, and the centre too.", "Densities of states are of both spins, and are converged to about 5%, except beside narrow peaks and in dips. Those at the Fermi level are averaged over about 0.1 eV, so beside a steep edge they take in its tail.", "The rest of the states lies in shells that aren't named, such as most elements' outer s, or in no orbital, as between the atoms. Most metals' empty p shells aren't projected on, so their neighbours' counts and shares take in part of that weight.", "These states are calculated without spin–orbit coupling, which would split Se 4p.", "The remaining notes are on the crystal's structure and ground state.", "Without a U, r²SCAN can turn an insulating sulfide or selenide with moments into a metal, as r²SCAN did GaV₄S₈ in our tests, though most such metals had no gap in HSE06 either.", "r²SCAN can give a metal moments that are too large, or that the real one lacks, and can choose the wrong order."], "caution": "The crystal's structure or ground state is in some doubt; see the notes after the results.", "structure": {"cell": {"a": 8.518, "c": 10.164}, "sites": [["Ni", "9d", 0.5, 0, 0.5], ["Se", "6c", 0, 0, 0.1173], ["Se", "18f", 0.0158, 0.2611, 0.3711]], "relaxed_in": "r²SCAN", "starting_structure": "a calculated one, made by putting other elements into a structure from the Materials Project or the Crystallography Open Database and relaxing it with the learned potential PET-OMat"}, "values": {"filled_shells": {"Ni 3d": {"electrons_per_atom": 8.6, "centre_eV": -2.64, "lower_mark_eV": -4.4, "upper_mark_eV": -1.4}, "Se 4p": {"electrons_per_atom": 4.3, "centre_eV": -3.74, "lower_mark_eV": -6.9, "upper_mark_eV": -1.0}}, "states_at_the_fermi_level_per_eV_per_atom": 0.38, "mean_states_per_eV_per_atom_in_ranges_from_the_fermi_level": {"−1.5 to 0 eV": 0.53, "−0.3 to 0 eV": 0.37, "0 to 0.3 eV": 0.3, "0 to 1.5 eV": 0.45}, "shares_at_the_fermi_level_percent": {"Se 4p": 69, "Ni 3d": 27, "the rest": 4}, "states_at_the_fermi_level_per_eV_per_atom_of_its_element": {"Ni 3d": 0.38, "Se 4p": 0.36}}, "ground_state": {"method": "r²SCAN", "program": "our DFT code", "energy_above_hull_meV_per_atom": 31, "magnetic_order": "ferrimagnetic", "kind_of_order_is_decided_in_this_method": false}, "notes_on_the_results": {"notes": ["Within 1.5 eV of the Fermi level the density of states, per eV and atom and averaged over about 0.1 eV, is highest (0.77) at +0.90 eV. It stays above half of that from +0.58 to +1.33 eV. Within 1.5 eV of the Fermi level it is lowest (0.24) at +0.35 eV.", "The remaining notes are on the crystal's structure and ground state.", "The magnetic order is undecided, since most of the net moment is that of Ni spins, alone or in chains or layers, on which the other spins' couplings largely cancel, and no order was obtained that differs only in that these alternate.", "In its magnetic order, a distortion strains the crystal by up to 0.3%, which is averaged out in the structure that is given."]}, "run_times": {"this_property": ["Our DFT code, r²SCAN single point with density of states (11 atoms, 6×6×6 k-mesh, 11×11×11 k-mesh for the density of states, spin-polarised): 1.9 min on 16 vCPUs (AMD EPYC)."]}}